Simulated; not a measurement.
{"material": "perovskite KTaO₃ with 4 Nb for Ta in 8 formula units, with its cations in a quasi-random order, stress-free", "wanted": "its permittivity, soft modes and gap, as a capacitor's dielectric", "series": ["perovskite KTaO₃ with n times 1 Nb for Ta, with its cations in a quasi-random order, stress-free: the share changes"], "method": "Plane-wave PAW DFT in VASP 6.6.1 (a patched build, r10), at 0 K and without spin, in a neutral periodic cell, K₈Ta₄Nb₄O₂₄. It has a cutoff of 600 eV, mostly the GW potentials, a correction for Pulay stress, and 8 k-points, moved a quarter of a step off Γ. Its cations' order is the one in that cell whose pair correlations are nearest to a random alloy's. The learned potential PET-MAD searched for distortions from 34 shaken starts, and PBEsol relaxed its lowest 3 minima and went on from the lowest. As the cell repeats, its added Nb atoms form an endless network of sites under 4 Å apart. Each functional relaxed the atoms and the lattice itself, and went on downhill wherever a vibration at Γ was unstable, alone or with a strain, whose stiffness was taken from the learned potential. So only distortions with this cell's period were tried. Force constants are by central differences: along all 117 directions in PBEsol, and along the soft and polar ones (17 in r²SCAN+rVV10 and 25 in the LDA) in the others, with PBEsol's between the rest. Optical permittivities and Born charges are by perturbation theory, which VASP doesn't have for meta-GGAs. So each permittivity that is labelled r²SCAN+rVV10 has that functional's structure and forces, but PBEsol's optical part and Born charges on that structure. For fields of 1 MV/cm, the atoms are relaxed at fixed strain under the field's forces on their zero-field Born charges, with the symmetry that the field leaves. Gaps are on a finer mesh through Γ. A hybrid's is for the r²SCAN+rVV10 structure, as PBEsol's gap there plus the hybrid's change from it on a coarse mesh. The dielectric-dependent hybrid is PBE0 with its share of exact exchange set to 1 over PBEsol's mean optical permittivity there.", "definitions": "Permittivities are relative and at fixed strain, for one domain with classical ions at 0 K, and have no part from moving walls, hopping defects or carriers. a, b and c are the conventional axes of the ideal perovskite structure, as this cell deforms them. Where it shears them, values along a, b and c are along the three perpendicular directions that lie nearest to them. A mean is a third of the trace. A numerical range is for every force constant being 0.1 eV/Å² stiffer or softer, and a permittivity is given as over a value where a direction that carries a dipole is too flat to resolve. The permittivity between two fields is the change in electric displacement over the change in field, each applied to the relaxed cell. An axis's soft mode is the lowest transverse vibration that gives at least a tenth of the ions' permittivity along it, or else the one that gives most. Where several give about a tenth, a slight change in the forces can change which that is. A negative frequency is an imaginary one. A polar distortion is one that allows a polarisation which the ions on their ideal sites wouldn't, and may be only a dopant's off-centring. Shifts are from the nearest ideal sites, less the anions' mean shift. Their polarisation has no part from the electrons, and includes that of the atoms that move around a dopant or vacancy, which isn't ferroelectricity. Space groups hold within 0.012 Å, and coordinations are Hoppe's effective ones. A cell's framework is the bonds of the cations on Ta's sites, up to 1.3 times each one's mean length. The cell counts as its phase while it keeps most of the ideal framework's bonds, gains few others, and keeps roughly its shape, so it may be tilted, distorted, or rebuilt around a dopant.", "known_errors": ["Against measurements, where the first method is judged by marks that were set beforehand. In these checks alone, a cell with any polar distortion counts as having a 1/ε of 0, since none of the measured crystals is ferroelectric.", "1/ε of titanates and KTaO₃ at room temperature, in r²SCAN+rVV10, PBEsol and the LDA: 5 values are off by a mean 46%, 61% and 32%, or with signs −43%, −61% and −12% (mark 20%). That misses. Scored again afterwards, with each polar cell's own permittivity: 5 values are off by a mean 36%, 42% and 32%, or with signs −33%, −41% and −12%.", "1/ε of rutile, titanates and BaZrO₃ under 50 K, in r²SCAN+rVV10, PBEsol and the LDA: 6 values are off by a mean 32%, 49% and 31%, or with signs −27%, −49% and −2.7% (mark 20%). That misses.", "1/ε between undoped oxides or their axes, in r²SCAN+rVV10, PBEsol and the LDA: 20 changes are off by 23%, 24% and 26% of their mean size (mark 50%); the sign is right in 20, 20 and 20 of 20 (mark 80%). That passes. Scored again afterwards, with each polar cell's own permittivity: 20 changes are off by 24%, 26% and 26% of their mean size; the sign is right in 20, 19 and 20 of 20.", "1/ε with doping or alloying, in rutile, perovskites and MgO, where Al in rutile has only a sign, in r²SCAN+rVV10, PBEsol and the LDA: 7 changes are off by 132%, 122% and 136% of their mean size (mark 50%); the sign is right in 8, 5 and 7 of 10 (mark 80%). That misses. Scored again afterwards, with each polar cell's own permittivity: 7 changes are off by 62%, 72% and 63% of their mean size; the sign is right in 8, 6 and 7 of 10.", "Whether a crystal, alloy or strained film is ferroelectric when cold, in r²SCAN+rVV10, PBEsol and the LDA: it's right in 17, 15 and 17 of 19 (mark 80%). That passes.", "SrTiO₃'s permittivity between ±1 MV/cm at room temperature, from a fit that is probably extrapolated, and which of two directions in rutile a field lowers more, in r²SCAN+rVV10, PBEsol and the LDA: 1 value is off by 39%, 54% and 17%, or with signs 39%, 54% and 17% (mark 30%); the sign is right in 1, 1 and 1 of 1 (mark 100%). That misses.", "Undoped oxides' soft modes at room temperature, in r²SCAN+rVV10, PBEsol and the LDA: 11 values are off by a mean 17%, 27% and 15%, or with signs −14%, −27% and −9% (mark 15%). That misses.", "Undoped oxides' lattice constants at room temperature, in r²SCAN+rVV10, PBEsol and the LDA: 12 values are off by a mean 0.2%, 0.3% and 1.2%, or with signs −0.2%, −0.3% and −1.2% (mark 0.5%). That passes.", "Undoped oxides' optical permittivity, which for the first method is PBEsol's on its structure, in r²SCAN+rVV10, PBEsol and the LDA: 7 values are off by a mean 15%, 16% and 15%, or with signs 15%, 16% and 15% (mark 10%). That misses.", "Undoped oxides' gaps, mostly optical ones, in HSE06, the dielectric-dependent hybrid, r²SCAN+rVV10, PBEsol and the LDA: 18 values are off by a mean 8%, 6%, 29%, 42% and 40%, or with signs −2.6%, 3.0%, −29%, −42% and −40% (mark 10%); 11 changes are off by 38%, 20%, 38%, 48% and 43% of their mean size (mark 50%); the sign is right in 10, 11, 10, 9 and 10 of 11 (mark 80%). That passes.", "A ferroelectric cell's permittivity is that of one frozen domain. So a dopant or strain that makes it more polar can lower it here, and yet raise it at room temperature, by bringing the Curie point nearer. No such permittivity has a check against measurements.", "A finer k-mesh moved a soft mode's force constant by up to 0.1 eV/Å² in rutile, anatase and SrTiO₃, which is about 3% of a permittivity of 100, and 30% of one of 1,000. Equivalent axes can differ by as much. Four cases were repeated whole on finer meshes, which moved their gaps by under 1%.", "In the first 63 repeats in Quantum ESPRESSO, with other potentials, PBEsol's 1/ε differed by a median 3%. Soft crystals differed more: KTaO₃'s permittivity was about 330 here and 2,500 there, and BaO's 109 and 75.", "A doped cell is one arrangement, and not an average over them. So the arrangement, and the cell's shape, can decide the sign of a change, and of a trend with the share.", "The learned potential slightly favours polar forms. Of the first 135 cells that were searched again from another seed, two ended lower, by 1 and 4 meV per formula unit. "], "doubts": ["Some of these results are doubtful; see the notes after them."], "static_permittivity_along_a_b_c": {"r²SCAN+rVV10": [108], "PBEsol": [102, 102, 109], "LDA": [209, 209, 186]}, "optical_permittivity_along_a_b_c": {"PBEsol on the r²SCAN+rVV10 structure": [5.58, 5.58, 5.58], "PBEsol": [5.58, 5.58, 5.58], "LDA": [5.76, 5.76, 5.75]}, "along c (the most polarisable axis in PBEsol)": {"static_permittivity's_numerical_range": {"r²SCAN+rVV10": [105, 113], "PBEsol": [105, 113], "LDA": [175, 200]}}, "its_share_of_the_ions'_permittivity": {"r²SCAN+rVV10": [0.19, 0.19, 0.23], "PBEsol": [0.16, 0.16, 0.22], "LDA": [0.13, 0.13, 0.2]}, "the_cell's_lowest_and_highest_optical_vibration_per_cm": {"PBEsol": [67, 904]}, "gap_eV": {"r²SCAN+rVV10": 2.5, "PBEsol": 2.06, "LDA": 1.9, "HSE06": 3.45, "dielectric-dependent hybrid": 3.6}, "dielectric-dependent_hybrid's_share_of_exact_exchange": 0.179, "space_group": {"r²SCAN+rVV10": "Cc, with a polar distortion", "PBEsol": "Cc, with a polar distortion", "LDA": "Cc, with a polar distortion"}, "a_b_c_A": {"r²SCAN+rVV10": [3.992, 3.992, 3.991], "PBEsol": [3.995, 3.995, 3.993], "LDA": [3.959, 3.959, 3.959]}, "angles_deg": {"r²SCAN+rVV10": [90.0, 90.0, 90.0], "PBEsol": [90.0, 90.0, 90.0], "LDA": [90.0, 90.0, 90.0]}, "volume_per_formula_unit_A3": {"r²SCAN+rVV10": 63.62, "PBEsol": 63.71, "LDA": 62.06}, "mean_polar_shift_of_Ta_along_a_b_c_A": {"r²SCAN+rVV10": [0.045, -0.045, -0.045], "PBEsol": [0.048, -0.048, -0.046], "LDA": [0.026, -0.026, -0.028]}, "mean_angle_at_the_anions_that_join_octahedra_deg": {"r²SCAN+rVV10": 175.0, "PBEsol": 174.9, "LDA": 176.6}, "what_explains_them_in_r²SCAN+rVV10": {"by_element": {"K": {"mean_bond_A": 2.821, "shortest_bond_A": 2.77, "coordination": 11.9, "largest_shift_A": 0.06, "mean_PBEsol_born_charge_along_a_b_c_e": [1.16, 1.16, 1.16]}, "Ta": {"mean_bond_A": 1.99, "shortest_bond_A": 1.934, "coordination": 5.9, "largest_shift_A": 0.09, "mean_PBEsol_born_charge_along_a_b_c_e": [8.64, 8.64, 8.66]}, "Nb": {"mean_bond_A": 1.977, "shortest_bond_A": 1.893, "coordination": 5.6, "largest_shift_A": 0.14, "mean_PBEsol_born_charge_along_a_b_c_e": [8.32, 8.32, 8.33]}, "O": {"largest_shift_A": 0.01, "mean_PBEsol_born_charge_along_a_b_c_e": [-3.21, -3.21, -3.22]}}, "framework's_bonds": {"ideal": 48, "lost": 0, "new": 0}, "valence_edge": {"over_the_mean_potential_at_the_oxygen_cores_eV": 122.28, "elements'_shares": {"O": 1.0}}, "conduction_edge": {"over_the_mean_potential_at_the_oxygen_cores_eV": 124.78, "elements'_shares": {"Nb": 0.57, "Ta": 0.32, "O": 0.1}}}, "changes": {"from": "perovskite KTaO₃, stress-free", "1000 over the mean static permittivity": {"r²SCAN+rVV10": 5.0, "PBEsol": 6.6, "LDA": -1.2, "methods_agree_on_the_sign": "no"}, "the gap, in eV": {"r²SCAN+rVV10": -0.12, "PBEsol": -0.06, "LDA": -0.2, "HSE06": -0.13, "dielectric-dependent hybrid": -0.16, "methods_agree_on_the_sign": "yes"}}, "r²SCAN+rVV10_structure": {"cell_A": [[7.985, -0.003, -0.003], [-0.003, 7.985, 0.003], [-0.003, 0.003, 7.983]], "fractional_positions": {"K": "0.0018 0.9983 0.9985; 0.0020 0.9977 0.4978; 0.0019 0.4978 0.9979; 0.0022 0.4981 0.4979; 0.5020 0.9984 0.9983; 0.5016 0.9980 0.4983; 0.5023 0.4980 0.9978; 0.5017 0.4982 0.4985", "Ta": "0.2515 0.2446 0.2483; 0.2554 0.2485 0.7483; 0.2545 0.7485 0.7452; 0.7515 0.2455 0.2452", "Nb": "0.2596 0.7441 0.2447; 0.7559 0.2404 0.7447; 0.7596 0.7451 0.2410; 0.7549 0.7404 0.7410", "O": "0.2481 0.2519 0.0014; 0.9982 0.2525 0.2518; 0.2476 0.0024 0.2515; 0.2481 0.2519 0.5014; 0.9980 0.2523 0.7515; 0.2475 0.0019 0.7518; 0.2470 0.7516 0.0023; 0.9965 0.7521 0.2528; 0.2477 0.5020 0.2515; 0.2469 0.7516 0.5026; 0.9974 0.7524 0.7530; 0.2475 0.5018 0.7518; 0.7484 0.2531 0.0026; 0.4981 0.2525 0.2518; 0.7476 0.0030 0.2530; 0.7484 0.2530 0.5023; 0.4976 0.2524 0.7515; 0.7479 0.0036 0.7529; 0.7471 0.7531 0.0037; 0.4964 0.7521 0.2529; 0.7476 0.5026 0.2530; 0.7469 0.7529 0.5037; 0.4970 0.7524 0.7530; 0.7479 0.5035 0.7528"}}, "notes_on_the_results": {"doubts": ["In r²SCAN+rVV10, PBEsol and the LDA a field of 1 MV/cm seems to switch the cell to another polarisation or form, which may even lie slightly lower, so the permittivity between the fields includes that jump, and may not be reversible.", "In r²SCAN+rVV10, PBEsol and the LDA the cell is polar, so its permittivity may be a frozen ferroelectric's, and far from that at room temperature."]}, "run_times": ["a search with the learned potential PET-MAD, 3 runs (20 to 40 atoms): 94 to 228 s each on 16 vCPUs (AMD EPYC, Intel Xeon).", "PBEsol relaxation in VASP, 6 runs (40 atoms): 237 to 1,275 s each on 32 vCPUs (AMD EPYC, Intel Xeon).", "PBEsol forces on displaced atoms in VASP, 7 runs (40 atoms): 1,191 to 1,658 s each on 32 vCPUs (AMD EPYC, Intel Xeon).", "r²SCAN+rVV10 relaxation in VASP, 2 runs (40 atoms): 794 to 1,367 s each on 32 vCPUs (Intel Xeon).", "PBEsol permittivity and Born charges by perturbation theory in VASP, 2 runs (40 atoms): 1,333 to 1,425 s each on 32 vCPUs (AMD EPYC).", "r²SCAN+rVV10 forces on displaced atoms in VASP, 4 runs (40 atoms): 918 to 1,273 s each on 32 vCPUs (AMD EPYC, Intel Xeon).", "r²SCAN+rVV10 relaxation under constant forces in VASP, 7 runs (40 atoms): 836 to 1,798 s each on 32 vCPUs (AMD EPYC, Intel Xeon).", "r²SCAN+rVV10 levels on a fine mesh in VASP (40 atoms): 721 s on 32 vCPUs (Intel Xeon).", "PBEsol relaxation under constant forces in VASP, 2 runs (40 atoms): 492 to 1,058 s each on 32 vCPUs (AMD EPYC).", "PBEsol levels on a fine mesh in VASP, 2 runs (40 atoms): 345 to 507 s each on 32 vCPUs (Intel Xeon).", "LDA relaxation in VASP (40 atoms): 944 s on 32 vCPUs (AMD EPYC).", "LDA forces on displaced atoms in VASP, 3 runs (40 atoms): 817 to 1,093 s each on 32 vCPUs (AMD EPYC).", "LDA permittivity and Born charges by perturbation theory in VASP (40 atoms): 1,225 s on 32 vCPUs (AMD EPYC).", "LDA relaxation under constant forces in VASP, 2 runs (40 atoms): 461 to 856 s each on 32 vCPUs (AMD EPYC).", "LDA levels on a fine mesh in VASP (40 atoms): 801 s on 32 vCPUs (AMD EPYC).", "HSE06 single point in VASP, 3 runs (20 to 40 atoms): 338 to 3,183 s each on 32 vCPUs (AMD EPYC, Intel Xeon).", "dielectric-dependent hybrid single point in VASP (40 atoms): 1,635 s on 32 vCPUs (Intel Xeon).", "PBEsol relaxation in VASP, 8 runs (20 atoms): 113 to 534 s each on 16 vCPUs (AMD EPYC, Intel Xeon).", "PBEsol forces on displaced atoms in VASP, 3 runs (20 atoms): 520 to 854 s each on 16 vCPUs (AMD EPYC).", "r²SCAN+rVV10 relaxation in VASP, 3 runs (20 atoms): 527 to 1,376 s each on 16 vCPUs (AMD EPYC, Intel Xeon).", "PBEsol permittivity and Born charges by perturbation theory in VASP, 3 runs (20 atoms): 509 to 769 s each on 16 vCPUs (AMD EPYC).", "r²SCAN+rVV10 forces on displaced atoms in VASP, 4 runs (20 atoms): 503 to 906 s each on 16 vCPUs (AMD EPYC, Intel Xeon).", "LDA relaxation in VASP, 4 runs (20 atoms): 279 to 500 s each on 16 vCPUs (AMD EPYC, Intel Xeon).", "LDA forces on displaced atoms in VASP, 3 runs (20 atoms): 144 to 559 s each on 16 vCPUs (AMD EPYC).", "PBEsol levels on a fine mesh in VASP, 2 runs (20 atoms): 189 to 246 s each on 16 vCPUs (AMD EPYC).", "r²SCAN+rVV10 relaxation under constant forces in VASP, 2 runs (20 atoms): 735 to 1,046 s each on 16 vCPUs (AMD EPYC).", "PBEsol relaxation under constant forces in VASP, 2 runs (20 atoms): 197 to 232 s each on 16 vCPUs (AMD EPYC).", "LDA permittivity and Born charges by perturbation theory in VASP (20 atoms): 540 s on 16 vCPUs (AMD EPYC).", "LDA relaxation under constant forces in VASP, 2 runs (20 atoms): 206 to 483 s each on 16 vCPUs (AMD EPYC)."]}